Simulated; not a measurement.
{"material": "amorphous Ge₂₈Te₆₆Se₆", "family": "selector and phase-change alloys", "design": {"base": "Te", "second": "Ge", "second_percent": 28, "third": "Se", "third_percent": 6, "fourth": null, "fourth_percent": 0}, "nominal_atomic_percent": {"Ge": 28.0, "Se": 6.0, "Te": 66.0}, "method": "One cell of this glass, which learned potentials quenched from the melt and DFT then relaxed. One cell's values scatter about the glass's. The melts were cooled under a load, which was chosen to bring six trial glasses near their measured densities. So fast a quench leaves more disorder than a real glass has, and the composition may really crystallise or unmix. VASP then calculated the cells in r²SCAN+rVV10 at one k-point, without spin. A cell counts as relaxed if no force is over 0.15 eV/Å. A learned potential proposes how the ions follow a strain or a field, and directions in which it slides are pinned. That can leave one cell's modulus a fifth too high. The moduli are Voigt's averages, an upper bound. Neighbours are counted within 0.4 Å of the sum of their covalent radii but not across four-membered rings, and their means are over the atoms. The mean bond length averages each kind of bond's median. The formation energy is from the elements' crystals and molecules, whose runs had their own cutoff and k-meshes, with no correction. The electrons' responses are plain r²SCAN's. The spectrum is of independent electrons on a finer mesh, with the empty bands raised by HSE06's shift. Tauc's line is fitted where α is 100,000 to 400,000 per cm. The index is at 1550 nm, from that spectrum alone. The index leaves out the defects' absorption, below the Tauc gap or under 0.25 eV in r²SCAN. A nearly gapless cell's index can be a fifth from the others'.", "check_against_measurements": {"summary": "Against measurements on chalcogenide films and glasses, this method's mean error, and its root-mean-square error in a change, were: density 3% low and 4% (32 cases, and 1 with no value); Young's modulus 14% low and 20% (32 cases); index 7% high and 11% (18 cases); dielectric constant κ 4% high and 24% (8 cases, and 2 with no value); Tauc gap 22% low and 29% (27 cases). Over amorphous materials of all sorts, they were 1% high and 2% for 50 bond lengths, and 1% high and 13% for 53 coordination numbers. Between like materials the Tauc gap did no better than predicting no change. There were too few cases to judge dielectric constant κ. No formation energy or thermal conductivity was compared.", "properties": {"density": {"bar": "met", "least_change_taken_as_resolved": "10%"}, "Young's modulus": {"bar": "missed, with an error in a change of 20%, against a bar of 13% and 44% for predicting no change", "least_change_taken_as_resolved": "22%"}, "refractive index": {"bar": "missed, with an error in a change of 11%, against a bar of 3.5% and 22% for predicting no change", "least_change_taken_as_resolved": "13%"}, "mean bond length": {"bar": "missed, with an error in a change of 2.7% among films, against a bar of 2% and 22% for predicting no change", "least_change_taken_as_resolved": "4%"}, "mean coordination number": {"bar": "missed, with an error in a change of 13% (15% among films), against a bar of 10% and 69% for predicting no change", "least_change_taken_as_resolved": "17%"}}, "failed": {"Tauc gap, between like materials": "an error in a change of 29%, against a bar of 9% and 24% for predicting no change"}}, "atoms_in_the_cell": {"Ge": 28, "Se": 6, "Te": 66}, "density_g_per_cm3": 5.193, "youngs_modulus_gpa": 19.923, "mean_coordination": 2.58, "mean_bond_length_angstrom": 2.63, "formation_energy_ev_per_atom": 0.031, "bulk_modulus_gpa": 15.267, "shear_modulus_gpa": 7.767, "failures": [], "structure_from_the_learned_potential": {"cubic_cell_side_angstrom": 14.957, "positions_angstrom": {"Ge": [[11.32, 2.172, 2.475], [14.817, 8.786, 10.495], [5.851, 11.115, 12.493], [1.614, 2.208, 12.4], [7.061, 11.398, 4.614], [0.296, 8.247, 2.409], [1.271, 11.314, 8.165], [1.956, 2.143, 5.411], [1.459, 5.97, 5.21], [4.172, 0.376, 14.582], [6.301, 9.266, 9.788], [11.559, 3.839, 7.435], [1.087, 0.729, 8.761], [12.933, 12.351, 4.004], [9.693, 1.328, 9.288], [9.482, 10.654, 12.907], [10.93, 5.27, 4.329], [9.207, 6.397, 13.832], [3.947, 4.963, 6.827], [7.044, 3.666, 13.235], [1.113, 7.842, 13.761], [11.199, 14.065, 3.667], [5.94, 13.688, 2.475], [13.107, 2.349, 10.617], [6.779, 7.686, 3.293], [6.144, 4.704, 2.105], [10.595, 5.406, 10.603], [0.001, 0.168, 2.72]], "Se": [[12.824, 4.428, 5.518], [3.997, 13.358, 1.106], [3.816, 6.233, 4.8], [11.359, 1.482, 7.572], [6.679, 8.856, 12.133], [0.141, 1.937, 6.943]], "Te": [[11.22, 11.75, 14.664], [7.069, 5.373, 4.444], [9.448, 3.119, 3.995], [0.251, 6.535, 11.71], [12.929, 1.061, 4.294], [5.482, 1.125, 10.982], [3.94, 10.758, 14.261], [1.532, 14.871, 13.779], [8.528, 8.817, 8.473], [2.607, 2.475, 9.993], [12.523, 3.83, 0.936], [4.192, 7.903, 9.07], [13.209, 9.637, 1.524], [7.63, 2.741, 8.727], [4.285, 2.394, 6.551], [9.222, 5.026, 7.651], [5.466, 11.728, 9.974], [4.757, 4.785, 12.681], [13.07, 10.047, 12.0], [9.103, 11.725, 6.216], [4.661, 2.557, 2.383], [13.667, 10.998, 7.616], [10.244, 8.155, 10.563], [2.039, 10.253, 10.419], [7.662, 11.765, 2.099], [8.719, 13.917, 9.66], [5.217, 6.993, 1.294], [14.043, 14.908, 10.154], [10.709, 2.132, 11.573], [8.366, 4.312, 0.5], [4.063, 13.988, 12.126], [14.249, 3.285, 12.729], [7.667, 12.568, 13.582], [1.605, 5.542, 7.767], [2.764, 3.706, 14.195], [1.538, 11.361, 4.28], [0.016, 10.242, 13.984], [13.789, 8.134, 8.26], [0.71, 6.254, 0.829], [2.764, 10.063, 6.457], [10.049, 7.255, 5.709], [14.862, 1.651, 0.6], [2.511, 9.597, 2.426], [14.404, 12.735, 1.886], [1.056, 3.855, 3.699], [7.587, 1.155, 12.804], [7.913, 5.613, 11.649], [11.691, 6.313, 13.064], [10.432, 0.023, 1.318], [5.326, 13.327, 4.977], [11.303, 14.059, 13.064], [5.841, 9.175, 5.2], [11.418, 6.184, 1.957], [9.272, 14.321, 5.38], [2.298, 0.049, 3.958], [9.152, 8.588, 2.555], [3.562, 8.234, 13.054], [8.326, 8.775, 14.766], [10.977, 12.729, 10.631], [13.255, 4.621, 9.264], [14.021, 13.463, 6.056], [2.51, 13.649, 7.997], [7.018, 1.072, 2.021], [14.557, 7.714, 4.824], [5.848, 5.774, 8.337], [12.093, 9.933, 4.175]]}}, "structure_relaxed_by_dft": {"cubic_cell_side_angstrom": 15.175, "positions_angstrom": {"Ge": [[11.68, 2.343, 2.495], [14.79, 9.007, 10.767], [5.947, 11.249, 12.652], [1.496, 2.215, 12.557], [7.158, 11.579, 4.514], [0.418, 8.442, 2.444], [1.103, 11.459, 8.21], [1.948, 2.236, 5.518], [1.488, 6.139, 5.318], [4.169, 0.325, 14.646], [6.704, 9.471, 9.903], [11.665, 3.903, 7.563], [1.076, 0.742, 8.884], [13.131, 12.573, 3.965], [9.764, 1.193, 9.401], [9.642, 10.957, 13.107], [11.069, 5.395, 4.476], [9.391, 6.285, 14.11], [3.933, 5.096, 6.997], [6.997, 3.659, 13.563], [1.253, 8.019, 13.933], [11.422, 14.334, 3.563], [5.939, 13.87, 2.353], [13.189, 2.31, 10.793], [6.855, 7.814, 3.33], [6.332, 4.789, 2.123], [10.667, 5.253, 10.794], [0.049, 0.193, 2.683]], "Se": [[12.97, 4.542, 5.676], [3.99, 13.538, 1.027], [3.858, 6.364, 4.95], [11.407, 1.526, 7.676], [6.878, 9.042, 12.273], [0.149, 1.981, 7.067]], "Te": [[11.305, 11.972, 14.989], [7.239, 5.487, 4.45], [9.728, 3.165, 4.038], [0.261, 6.75, 11.91], [13.215, 1.07, 4.296], [5.827, 1.155, 10.879], [4.131, 10.772, 14.49], [1.593, 14.969, 13.735], [9.071, 9.251, 8.843], [2.537, 2.509, 10.19], [13.165, 4.15, 1.354], [4.598, 8.178, 9.076], [13.553, 9.816, 1.463], [7.644, 2.58, 8.897], [4.278, 2.522, 6.653], [9.339, 5.142, 7.803], [5.536, 11.819, 10.117], [4.702, 4.854, 13.253], [13.17, 10.111, 12.539], [9.234, 11.95, 6.068], [4.851, 2.65, 2.301], [13.748, 11.054, 7.562], [10.504, 7.991, 11.009], [1.694, 10.577, 10.573], [7.641, 11.92, 1.964], [8.953, 13.914, 9.798], [5.33, 7.04, 1.312], [14.176, 15.148, 10.208], [10.789, 1.965, 11.72], [8.547, 4.166, 0.512], [3.991, 14.268, 12.182], [14.333, 3.28, 12.893], [7.738, 12.783, 13.708], [1.587, 5.774, 7.887], [2.611, 3.594, 14.485], [1.641, 11.586, 4.322], [0.246, 10.482, 14.083], [13.723, 8.281, 8.571], [0.932, 6.442, 0.851], [2.864, 10.424, 6.599], [10.087, 7.267, 6.009], [14.95, 1.549, 0.51], [2.65, 9.783, 2.529], [14.748, 12.895, 1.919], [0.975, 3.985, 3.885], [7.47, 1.154, 13.061], [7.973, 5.569, 11.966], [11.848, 6.149, 13.225], [10.685, 0.24, 1.255], [5.414, 13.491, 4.873], [11.435, 14.245, 13.338], [6.055, 9.327, 5.272], [11.594, 6.35, 2.124], [9.451, 14.541, 5.251], [2.339, 0.194, 3.981], [9.177, 8.798, 2.531], [3.686, 8.361, 13.134], [8.618, 8.72, 14.978], [11.22, 12.814, 10.908], [13.347, 4.577, 9.461], [14.019, 13.648, 6.118], [2.373, 13.806, 8.058], [7.132, 1.034, 1.964], [14.834, 7.906, 4.852], [5.746, 5.681, 8.756], [12.267, 10.147, 3.967]]}}, "run_times": ["melt and quench on a learned NEP in LAMMPS, and an anneal on PET-MAD-S 1.6, 6 runs (100 atoms): 645 to 668 s each on 4 vCPUs (Intel Xeon).", "r²SCAN+rVV10 relaxation in VASP, 6 runs (100 atoms): 1,182 to 1,823 s each on 16 vCPUs (AMD EPYC, Intel Xeon).", "a step, with no result, 4 runs: 96 to 12,455 s each on 16 vCPUs (AMD EPYC).", "r²SCAN+rVV10 elastic constants in VASP, 6 runs (100 atoms): 1,063 to 1,978 s each on 16 vCPUs (AMD EPYC, Intel Xeon).", "HSE06 levels in VASP, 4 runs (100 atoms): 202 to 268 s each on 16 vCPUs (AMD EPYC, Intel Xeon).", "r²SCAN optical spectrum in VASP, 4 runs (100 atoms): 519 to 948 s each on 16 vCPUs (AMD EPYC, Intel Xeon)."]}